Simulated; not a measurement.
{"formula": "La3AsO6", "space_group": "Cmc2_1", "property": "Pockels effect", "method": {"name": "r²SCAN perturbation theory for χ⁽²⁾, the Raman tensors, the Born charges and the vibrations at Γ, in a clamped cell at 0 K and at low optical frequency", "program": "The DFT code, with our own scripts for combining those by Veithen, Gonze and Ghosez's formula", "known_error": "In our tests of χ⁽²⁾, from which the electrons' part follows, on 17 crystals with gaps over 1.5 eV in r²SCAN, a main entry was typically 15% from the one measured with infrared light and at worst 3 times it, in NaNO₂, and small entries were far rougher."}, "notes": ["The electrons' response keeps r²SCAN's own gap, which is about 3.6 eV on its k-mesh, though a mesh can miss the band edges. The electrons' part of r doesn't rest on the vibrations, and is given for its own best directions.", "The remaining notes are on the crystal's structure and ground state.", "The gap in r²SCAN is typically 20 to 30% too narrow, by our tests."], "structure": {"cell": {"a": 9.345, "b": 11.714, "c": 6.206}, "sites": [["La", "4a", 0, 0.0998, 0], ["La", "8b", 0.197, 0.3913, 0.0396], ["As", "4a", 0, 0.3267, 0.5965], ["O", "4a", 0, 0.2814, 0.1247], ["O", "4a", 0, 0.4549, 0.7615], ["O", "8b", 0.1455, 0.2498, 0.7169], ["O", "8b", 0.1626, 0.0107, 0.2707]], "relaxed_in": "r²SCAN", "starting_structure": "a calculated one from the Alexandria database"}, "values": {"largest_r_pm_per_V": null, "largest_n3r_pm_per_V": null, "largest_n3r_over_the_permittivity_along_the_field_pm_per_V": null, "largest_electrons_part_pm_per_V": 1.9, "refractive_indices_for_light_polarised": {"along a": 2.022, "along b": 2.018, "along c": 1.979}}, "ground_state": {"method": "r²SCAN", "program": "dft", "energy_above_hull_meV_per_atom": 43, "magnetic_order": "none"}, "notes_on_the_results": {"notes": ["No r is given. A vibration at Γ is imaginary, at 43i cm⁻¹, so in r²SCAN the crystal would distort, unless zero-point motion or heat holds it. The ions' response is given only at a minimum. That vibration's kinetic energy is 48% As, 26% La and 26% O. Moving the atoms along the vibration at 43i cm⁻¹ would lower the space group to P2_1."]}, "run_times": {"this_property": ["r²SCAN DFPT Raman tensors and χ⁽²⁾ with their ground state (20 atoms, 3×3×3 k-mesh, further k-points of its own for the field's response): 2.0 min on 16 vCPUs (Intel Xeon).", "r²SCAN DFPT Γ-point phonons, permittivity and Born charges with their ground state (20 atoms, 32 k-points, further k-points of its own for the field's response): 92 s on 16 vCPUs (Intel Xeon).", "Together these used 57 vCPU-minutes."]}}